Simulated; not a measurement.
{"formula": "Ta2WCr", "space_group": "Fm-3m", "property": "Bader charges", "method": {"name": "r²SCAN, with Bader's analysis of the density", "program": "our DFT code", "known_error": "In our tests on over 100 crystals, our DFT code's and VASP's mean charges of an element differed by 0.01 e in the median, and by about 0.3 e at most, in perchlorates, where our DFT code's match a calculation with all the electrons."}, "notes": ["A Bader charge is not an oxidation state: in a salt it's usually smaller, and in an alloy it also counts how the atoms share the space.", "Our own script averages the atoms' charges, and gives any maximum of the density on a bond between two like atoms of a non-metal or metalloid to those atoms.", "Electrons between the atoms, as in an electride, count as an atom's unless the density has a maximum there.", "The values leave out spin–orbit coupling.", "The remaining notes are on the crystal's structure and ground state.", "r²SCAN puts the magnetic metals Cr, Fe and Co too low in energy beside many of their compounds, so one that has been made can seem unstable, most of all where that element is among its competing phases.", "r²SCAN can give a metal moments that are too large, or that the real one lacks, and can choose the wrong order."], "caution": "The crystal's structure or ground state is in some doubt; see the notes after the results.", "values": {"mean_charges_e": {"Ta": 0.55, "W": -1.14, "Cr": 0.04}, "mean_basin_volumes_Å3": {"Ta": 15.5, "W": 20.1, "Cr": 12.9}}, "structure": {"cell": {"a": 6.352}, "sites": [["Ta", "8c", 0.25, 0.25, 0.25], ["W", "4a", 0, 0, 0], ["Cr", "4b", 0.5, 0.5, 0.5]], "relaxed_in": "r²SCAN", "starting_structure": "a calculated one from the Alexandria database"}, "ground_state": {"method": "r²SCAN", "program": "our DFT code", "energy_above_hull_meV_per_atom": 89, "magnetic_order": "antiferromagnetic"}, "notes_on_the_results": {"notes": ["The remaining notes are on the crystal's structure and ground state.", "In its magnetic order, a distortion strains the crystal by up to 0.7%, which is averaged out in the structure that is given."]}, "run_times": {"this_property": ["Our DFT code, r²SCAN single point with Bader charges (8 atoms, 640 k-points, spin-polarised): 56 s on 4 vCPUs (AMD EPYC)."]}}